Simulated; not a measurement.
{"formula": "HfZrMnFe", "space_group": "F-43m", "property": "magnetocrystalline anisotropy and orbital moments", "method": {"name": "r²SCAN with spin–orbit coupling, by second variation with a local stand-in for r²SCAN's exchange–correlation kernel in the spins' response", "program": "dft", "known_error": "We haven't tested its orbital moments against measurements."}, "notes": ["Orbital moments are means over a site's atoms, within atomic spheres, in second variation, and positive where parallel to the atom's spin.", "The finest k-mesh has 512 points, with 51 empty bands and a smearing of 0.1 eV.", "The remaining notes are on the crystal's structure and ground state.", "r²SCAN puts the magnetic metals Cr, Fe and Co too low in energy beside many of their compounds, so one that has been made can seem unstable, most of all where that element is among its competing phases.", "r²SCAN can give a metal moments that are too large, or that the real one lacks, and can choose the wrong order."], "values": {"anisotropy_constant_MJ_per_m3": null, "spin_magnetisation_T": 0.65, "orbital_moments_μB": {"spins along a": {"Hf": -0.038, "Zr": -0.034, "Mn": -0.03, "Fe": 0.059}}}, "structure": {"cell": {"a": 6.545}, "sites": [["Hf", "4a", 0, 0, 0], ["Zr", "4b", 0.5, 0.5, 0.5], ["Mn", "4c", 0.25, 0.25, 0.25], ["Fe", "4d", 0.75, 0.75, 0.75]], "relaxed_in": "r²SCAN", "starting_structure": "a calculated one from the Alexandria database"}, "ground_state": {"method": "r²SCAN", "program": "dft", "energy_above_hull_meV_per_atom": 140, "magnetic_order": "ferrimagnetic"}, "notes_on_the_results": {"notes": ["Spin–orbit coupling is added to the collinear state by second variation. In r²SCAN the spin moments within atomic spheres are Hf −0.49, Zr −0.53, Mn 3.49, Fe 2.33 μB.", "The crystal and its order are cubic, so to second order in the coupling no direction is favoured. The fourth-order constant that is left isn't calculated. In a metal it is usually some hundredths of a MJ/m³, but can be much more where an atom has a large orbital moment."]}, "run_times": {"this_property": ["r²SCAN single point with force-theorem magnetic anisotropy (4 atoms, 8×8×8 k-mesh, spin-polarised): 53 s on 4 vCPUs (Intel Xeon)."]}}